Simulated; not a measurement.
{"formula": "Ge2O3(SO4)", "space_group": "Pmn2_1", "property": "band gap under pressure", "method": {"name": "r²SCAN+rVV10, from cells of slightly less and more volume with the shape and atoms relaxed, at 0 K", "program": "dft", "known_error": "In our tests of r²SCAN on nine mostly stiff crystals without moments, the gap's dE/d ln V was on average 1.0 eV from the measured one and its dE/dP 7 meV per GPa, though a soft crystal's error per GPa can be many times that."}, "notes": ["Its molecules, chains or layers are only weakly bound to one another, so the modulus, and any slope per GPa, is rough.", "The remaining notes are on the crystal's structure and ground state.", "The gap in r²SCAN+rVV10 is typically 20 to 30% too narrow, by our tests."], "caution": "Some of these results are doubtful; see the notes after them.", "structure": {"cell": {"a": 9.818, "b": 5.628, "c": 5.082}, "sites": [["Ge", "4b", 0.1564, 0.0608, 0], ["S", "2a", 0, 0.3915, 0.3102], ["O", "2a", 0, 0.193, 0.4874], ["O", "2a", 0, 0.6265, 0.4088], ["O", "2a", 0, 0.9258, 0.9419], ["O", "4b", 0.1246, 0.36, 0.1179], ["O", "4b", 0.2436, 0.8901, 0.2272]], "relaxed_in": "r²SCAN+rVV10", "starting_structure": "a calculated one from the Open Quantum Materials Database"}, "values": {"gap_slope_with_pressure_meV_per_GPa": 20.7, "gap_slope_with_log_volume_eV": -0.29, "least_direct_gap_slope_with_log_volume_eV": 0.78, "hydrostatic_bulk_modulus_GPa": 14.0}, "ground_state": {"method": "r²SCAN+rVV10", "program": "dft", "energy_above_hull_meV_per_atom": 106, "band_gap_eV": 4.15, "magnetic_order": "none"}, "notes_on_the_results": {"notes": ["With 2% less and more volume (steps of 0.02 in ln V), and the shape and atoms relaxed, the pressure changes by +0.33 and −0.23 GPa, which is a bulk modulus of 14.0 GPa. Each 1% of volume changes a by 0.01%, b by 0.88% and c by 0.11%.", "The r²SCAN+rVV10 gap changes by +6 meV when squeezed and by −5 meV when stretched, so dE/d ln V is −0.29 eV and dE/dP is 20.7 meV per GPa.", "The least direct gap changes by −15 meV when squeezed and by +16 meV when stretched, so its dE/d ln V is 0.78 eV and its dE/dP is −55.8 meV per GPa.", "A slope of under 1 eV in the volume is within the method's error, so even its sign is unsure.", "The remaining notes are on the crystal's structure and ground state.", "The crystal's relaxation moved far from the starting structure."]}, "run_times": {"this_property": ["r²SCAN+rVV10 relaxation in a fixed cell, 8 runs (20 atoms, 144 k-points): from 14 s (1 step) to 57 s (7 steps) on 16 vCPUs (Intel Xeon), summing to 5.1 min.", "r²SCAN+rVV10 single point with band energies, 3 runs (20 atoms, 36 k-points, bands at 22 k-points): 6 to 13 s each on 16 vCPUs (Intel Xeon), summing to 29 s.", "Together these used 89 vCPU-minutes."]}}